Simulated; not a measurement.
{"formula": "C2H2O4·2H2O", "space_group": "P2_1/c", "property": "Bader charges", "method": {"name": "r²SCAN+rVV10, with Bader's analysis of the density", "program": "our DFT code", "known_error": "In our tests on over 100 crystals, our DFT code's and VASP's mean charges of an element differed by 0.01 e in the median, and by about 0.3 e at most, in perchlorates, where our DFT code's match a calculation with all the electrons."}, "notes": ["A Bader charge is not an oxidation state: in a salt it's usually smaller, and in an alloy it also counts how the atoms share the space.", "Our own script averages the atoms' charges, and gives any maximum of the density on a bond between two like atoms of a non-metal or metalloid to those atoms.", "The remaining notes are on the crystal's structure and ground state.", "In a crystal of molecules, the gap in r²SCAN+rVV10 was typically 35 to 45% narrower than by G₀W₀ in our tests."], "values": {"mean_charges_e": {"C": 1.76, "H": 0.66, "O": -1.24}, "mean_basin_volumes_Å3": {"C": 4.3, "H": 1.5, "O": 16.1}}, "structure": {"cell": {"a": 5.067, "b": 4.845, "c": 9.57, "beta": 102.87}, "sites": [["C", "4e", 0.0977, 0.016, 0.4497], ["H", "4e", 0.1919, 0.6449, 0.7822], ["H", "4e", 0.2978, 0.0418, 0.1019], ["H", "4e", 0.497, 0.2024, 0.8494], ["O", "4e", 0.0638, 0.6728, 0.8519], ["O", "4e", 0.2633, 0.2036, 0.4653], ["O", "4e", 0.3451, 0.6096, 0.6707]], "relaxed_in": "r²SCAN+rVV10", "starting_structure": "a calculated one from the Materials Project"}, "ground_state": {"method": "r²SCAN+rVV10", "program": "our DFT code", "energy_above_hull_meV_per_atom": 47, "magnetic_order": "none"}, "run_times": {"this_property": ["Our DFT code, r²SCAN+rVV10 single point with Bader charges (28 atoms, 180 k-points): 20 s on 16 vCPUs (Intel Xeon)."]}}